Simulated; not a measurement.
{"formula": "Y7CoI12", "space_group": "R-3", "property": "band gap under pressure", "method": {"name": "r²SCAN+rVV10, from cells of slightly less and more volume with the shape and atoms relaxed, at 0 K", "program": "dft", "known_error": "In our tests of r²SCAN on nine mostly stiff crystals without moments, the gap's dE/d ln V was on average 1.0 eV from the measured one and its dE/dP 7 meV per GPa, though a soft crystal's error per GPa can be many times that."}, "notes": ["The slopes leave out spin–orbit coupling, which can change them."], "caution": "The crystal's structure or ground state is in some doubt; see the notes after the results.", "structure": {"cell": {"a": 15.338, "c": 10.704}, "sites": [["Y", "3a", 0, 0, 0], ["Y", "18f", 0.043, 0.1562, 0.3629], ["Co", "3b", 0, 0, 0.5], ["I", "18f", 0.0159, 0.5872, 0.1594], ["I", "18f", 0.0509, 0.1818, 0.8392]], "relaxed_in": "r²SCAN+rVV10", "starting_structure": "a calculated one from the Materials Cloud three-dimensional crystals database, as copied in the data set Massive Atomic Diversity"}, "values": {"gap_slope_with_pressure_meV_per_GPa": -111, "gap_slope_with_log_volume_eV": 2.4, "least_direct_gap_slope_with_log_volume_eV": 2.29, "hydrostatic_bulk_modulus_GPa": 21.6}, "ground_state": {"method": "r²SCAN+rVV10", "program": "dft", "energy_above_hull_meV_per_atom": 0, "band_gap_eV": 0.32, "band_gap_with_spin_orbit_eV": 0.32, "magnetic_order": "none"}, "notes_on_the_results": {"notes": ["With 1% less and more volume (steps of 0.01 in ln V), and the shape and atoms relaxed, the pressure changes by +0.22 and −0.21 GPa, which is a bulk modulus of 21.6 GPa. Each 1% of volume changes a by 0.30% and c by 0.41%.", "The r²SCAN+rVV10 gap changes by −24 meV when squeezed and by +24 meV when stretched, so dE/d ln V is 2.40 eV and dE/dP is −111.1 meV per GPa.", "The least direct gap changes by −23 meV when squeezed and by +23 meV when stretched, so its dE/d ln V is 2.29 eV and its dE/dP is −106.1 meV per GPa.", "The remaining notes are on the crystal's structure and ground state.", "The ground state's band edges weren't searched for again with spin–orbit coupling, so its gap with that may be too wide.", "In r²SCAN+rVV10, a gap as narrow as this crystal's is often half the real one, or less."]}, "run_times": {"this_property": ["r²SCAN+rVV10 relaxation in a fixed cell, 7 runs (20 atoms, 4×4×4 k-mesh): from 13 s (1 step) to 40 s (3 steps) on 16 vCPUs, summing to 3.4 min.", "r²SCAN+rVV10 single point with band energies, 3 runs (20 atoms, 28 k-points, bands at 30 k-points): 31 to 33 s each on 16 vCPUs (Intel Xeon), summing to 97 s.", "Together these used 81 vCPU-minutes."]}}